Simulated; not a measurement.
{"formula": "SbAs3", "space_group": "R-3m", "property": "plasma frequency and Fermi velocity", "method": {"name": "r²SCAN+rVV10", "program": "The DFT code and BoltzTraP2 26.3.1", "known_error": "In our tests on 28 metals, its plasma frequencies missed the measured ones by 13% in the median and were mostly too high, most of all in the magnets Fe and FeSn, at 1.7 and 2.6 times the measured."}, "notes": ["BoltzTraP2 interpolated the bands from 2119 irreducible k-points. The sums over the Fermi surface are at 300 K, without spin–orbit coupling. The plasma frequency is Drude's, unscreened. All electrons are taken to have one mean free path λ, which isn't calculated. Correlations that make electrons heavier are left out."], "structure": {"cell": {"a": 7.754, "c": 11.316}, "sites": [["Sb", "6c", 0, 0, 0.2434], ["As", "18h", 0.1624, 0.8376, 0.554]], "relaxed_in": "r²SCAN+rVV10", "starting_structure": "a calculated one from the Alexandria database"}, "values": {"plasma_frequency_eV": 2.22, "rms_fermi_velocity_1e5_m_per_s": 6.24, "resistivity_times_mean_free_path_1e-16_ohm_m2": 66.0, "lowest_plasma_frequency_eV": 2.2, "highest_plasma_frequency_eV": 2.26, "resistivity_times_mean_free_path_along_best_axis_1e-16_ohm_m2": 61.2, "resistivity_times_mean_free_path_along_worst_axis_1e-16_ohm_m2": 68.8}, "ground_state": {"method": "r²SCAN+rVV10", "program": "dft", "energy_above_hull_meV_per_atom": 15, "magnetic_order": "none"}, "notes_on_the_results": {"notes": ["The plasma frequency is 2.20 eV in the ab plane and 2.26 along c, with a root mean square of 2.22. On their own k-mesh, these sums have 0.12 states per eV and atom at the Fermi level.", "The resistivity times λ is 68.8 × 10⁻¹⁶ Ω m² in the ab plane and 61.2 along c, with a harmonic mean of 66.0."]}, "run_times": {"this_property": ["r²SCAN+rVV10 single point with band energies (8 atoms, 256 k-points, bands at 50 k-points): 14 s on 4 vCPUs (AMD EPYC).", "r²SCAN+rVV10 single point with band energies, 8 runs (8 atoms, 256 k-points): from 10 s (bands at 146 k-points) to 53 s (bands at 2,119 k-points) on 16 vCPUs (AMD EPYC), summing to 2.6 min.", "BoltzTraP2, band interpolation and Boltzmann transport, 5 runs (8 atoms): from 6 s (7 bands, 50 irreducible k-points) to 36 s (7 bands, 2,119 irreducible k-points) on 4 vCPUs (AMD EPYC), summing to 65 s.", "Together these used 46 vCPU-minutes."]}}